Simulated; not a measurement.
{"formula": "KTlAgCl6", "space_group": "C2", "property": "orbital make-up of the electronic states", "method": {"name": "r²SCAN+rVV10, with Löwdin's projections of the states", "program": "our DFT code", "known_error": "In our tests on 61 crystals, our DFT code and VASP agreed within 0.05 eV on a centre and 1 point on a share nine times in ten, but another choice of orbitals often changes a share by 10 to 60% of itself, and typically moves a centre by 0.1 eV, or by 0.3 for an early metal's d and 0.7 for a metal's p."}, "notes": ["Our DFT code projects the states on free atoms' orbitals, made orthogonal by Löwdin's method, and our own script averages over energy, so counts and shares are approximate.", "A shell's centre is the mean energy of the middle 80% of its filled states, over all its element's atoms, and its marks are the means around their 10% and 90% points. Its count includes its share of the bonds, so a formally empty shell has one too.", "Energies are from the valence-band top, and states are counted down to −12 eV, or −17 for K 3p, Tl 6s, Tl 6p and Cl 3p. A shell may have gaps between its marks, so its centre is a mean and needn't be a level. Weight in a distant band can pull a mark far out, and the centre too.", "The shares of the highest filled and the lowest empty state are means over any states that are degenerate with them. Those within 0.3 eV can differ, since a flatter band nearby can outweigh that state.", "The rest of the states lies in shells that aren't named, such as most elements' outer s, or in no orbital, as between the atoms. Most metals' empty p shells aren't projected on, so their neighbours' counts and shares take in part of that weight.", "These states are calculated without spin–orbit coupling, which would split Tl 6p.", "The remaining notes are on the crystal's structure and ground state.", "Without a U, the gap in r²SCAN+rVV10 of a compound with moments on an open d shell can be several times too narrow.", "r²SCAN+rVV10 can choose the wrong magnetic order, or give one to a crystal that really has none."], "caution": "The crystal's structure or ground state is in some doubt; see the notes after the results.", "values": {"filled_shells": {"K 3p": {"electrons_per_atom": 6.0, "centre_eV": -11.77, "lower_mark_eV": -11.8, "upper_mark_eV": -11.7}, "Tl 6s": {"electrons_per_atom": 1.0, "centre_eV": -6.31, "lower_mark_eV": -13.2, "upper_mark_eV": -5.1}, "Tl 6p": {"electrons_per_atom": 1.3, "centre_eV": null, "lower_mark_eV": null, "upper_mark_eV": -2.2}, "Ag 4d": {"electrons_per_atom": 9.5, "centre_eV": -3.1, "lower_mark_eV": -4.4, "upper_mark_eV": -1.0}, "Cl 3p": {"electrons_per_atom": 5.5, "centre_eV": -1.93, "lower_mark_eV": -4.0, "upper_mark_eV": -0.8}}, "shares_within_0.3_eV_of_the_valence_band_top_percent": {"Cl 3p": 70, "Ag 4d": 27, "the rest": 2}, "shares_within_0.3_eV_of_the_conduction_band_bottom_percent": {"Cl 3p": 61, "Ag 4d": 36, "Tl 6p": 1, "the rest": 2}, "shares_of_the_highest_filled_state_percent": {"Cl 3p": 72, "Ag 4d": 27, "the rest": 2}, "shares_of_the_lowest_empty_state_percent": {"Cl 3p": 59, "Ag 4d": 37, "Tl 6p": 1, "the rest": 3}}, "structure": {"cell": {"a": 7.087, "b": 11.071, "c": 6.623, "beta": 95.31}, "sites": [["K", "2a", 0, 0, 0], ["Tl", "2b", 0, 0.6651, 0.5], ["Ag", "2b", 0, 0.3176, 0.5], ["Cl", "4c", 0.1237, 0.48, 0.7292], ["Cl", "4c", 0.1803, 0.8001, 0.7527], ["Cl", "4c", 0.1881, 0.1645, 0.7015]], "relaxed_in": "r²SCAN+rVV10", "starting_structure": "a calculated one from the Alexandria database"}, "ground_state": {"method": "r²SCAN+rVV10", "program": "our DFT code", "energy_above_hull_meV_per_atom": 34, "magnetic_order": "antiferromagnetic", "kind_of_order_is_decided_in_this_method": false}, "notes_on_the_results": {"notes": ["Part of Tl 6p lies far down, among the s bands, which pull its lower mark down to −14.5 eV, and can pull its centre too, which comes out at −7.35 eV, so neither is given as a value.", "The highest energy at which K 3p holds most of the states is −11.69 eV, and the next band begins 1.05 eV above that.", "The remaining notes are on the crystal's structure and ground state.", "The magnetic order is undecided, since the lowest states are too close to rank with confidence.", "The gap depends on the order: in r²SCAN+rVV10 and on the same k-points, another state, with a net moment of 1.0 μB per formula unit, has a gap that is 0.11 eV narrower."]}, "run_times": {"this_property": ["Our DFT code, r²SCAN+rVV10 single point with density of states (18 atoms, 60 k-points, 360-point k-mesh for the density of states, spin-polarised): 3.2 min on 16 vCPUs (Intel Xeon)."]}}